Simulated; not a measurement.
{"formula": "Te2SO4F6", "space_group": "P2_12_12_1", "property": "second-order optical susceptibility", "method": {"name": "r²SCAN perturbation theory to third order, for the electrons at low frequency with the ions held", "program": "The DFT code, with our own scripts for the figures over directions", "known_error": "In our tests on 17 crystals with gaps over 1.5 eV in r²SCAN, a main entry was typically 15% from the one measured with infrared light and at worst 3 times it, in NaNO₂, and small entries were far rougher."}, "notes": ["The response has local fields but no excitons, and keeps r²SCAN's own gap, which is about 4.7 eV on its k-mesh, though a mesh can miss the band edges.", "d is half of χ⁽²⁾, in Voigt's notation with x, y and z along a, b and c. Symmetry, and Kleinman's at low frequency, gives the entries that aren't listed, and all change sign in the inverted crystal.", "A powder's d is Kurtz and Perry's root mean square over orientations, which ignores phase matching. The largest d is a size, without its sign.", "Miller's ratio is the powder's d over the cube of the mean linear susceptibility.", "The values leave out spin–orbit coupling.", "The remaining notes are on the crystal's structure and ground state.", "The gap in r²SCAN is typically 20 to 30% too narrow, by our tests.", "With spin–orbit coupling a gap in r²SCAN is usually too narrow, so it needn't be nearer the real one than the gap without."], "caution": "The crystal's structure or ground state is in some doubt; see the notes after the results.", "structure": {"cell": {"a": 9.019, "b": 9.086, "c": 9.698}, "sites": [["Te", "4a", 0.0446, 0.1529, 0.0336], ["Te", "4a", 0.0632, 0.6724, 0.9165], ["S", "4a", 0.1597, 0.4589, 0.2165], ["O", "4a", 0.0445, 0.3508, 0.1754], ["O", "4a", 0.1327, 0.5081, 0.3604], ["O", "4a", 0.1586, 0.5865, 0.1229], ["O", "4a", 0.1915, 0.6108, 0.7138], ["F", "4a", -0.0067, 0.9766, 0.6027], ["F", "4a", 0.0857, 0.9704, 0.9406], ["F", "4a", 0.0656, 0.2213, 0.7298], ["F", "4a", 0.1057, 0.2005, 0.4721], ["F", "4a", 0.1515, 0.0767, 0.1805], ["F", "4a", 0.2297, 0.2195, 0.9672]], "relaxed_in": "r²SCAN", "starting_structure": "a calculated one from the Materials Project"}, "values": {"powder_d_pm_per_V": 0.79, "largest_d_with_pump_and_harmonic_polarised_alike_pm_per_V": 1.08, "light_polarised_for_that_d": "at θ = 55° from z and φ = 45° from x", "d_pm_per_V": {"d14": 0.94}, "refractive_indices_for_light_polarised": {"along a": 1.576, "along b": 1.651, "along c": 1.671}, "miller_ratio_pm_per_V": 0.171}, "ground_state": {"method": "r²SCAN", "program": "dft", "energy_above_hull_meV_per_atom": 0, "magnetic_order": "none"}, "notes_on_the_results": {"notes": ["The remaining notes are on the crystal's structure and ground state.", "The ground state's band edges weren't searched for again with spin–orbit coupling, so its gap with that may be too wide."]}, "run_times": {"this_property": ["r²SCAN DFPT Raman tensors and χ⁽²⁾ with their ground state (52 atoms, 2×2×2 k-mesh, further k-points of its own for the field's response): 18 min on 16 vCPUs (Intel Xeon)."]}}